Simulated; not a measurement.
{"formula": "TlThF5", "space_group": "P2_1/c", "property": "effective masses", "method": {"name": "r²SCAN without spin–orbit coupling or phonons, as the bare bands' conductivity masses, averaged over each edge's carriers at 300 K", "program": "The DFT code and BoltzTraP2 26.3.1"}, "notes": ["A carrier's mass is the harmonic mean over directions.", "The distance to the next band is the least at one k-point, among the states within 0.1 eV of the edge.", "In reality an actinide's 5f bands are much changed by spin–orbit coupling and by correlation, which are left out, so the figures for any edge that is made of them are only a rough guide.", "Coordinates of k are in the reciprocal axes of the conventional cell.", "The remaining notes are on the crystal's structure and ground state.", "Without spin–orbit coupling, the gap in r²SCAN of a halide of Tl or Pb is typically about 10% too narrow.", "With spin–orbit coupling a gap in r²SCAN is usually too narrow, so it needn't be nearer the real one than the gap without."], "caution": "Some of these results are doubtful; see the notes after them.", "values": {"electron_mass_mₑ": 2.2, "electron_masses_by_direction_mₑ": {"along b": 0.86, "at 5° from c": 6.7, "at 5° from the normal to the bc plane": 19}, "electron_density_of_states_mass_mₑ": 7.2, "effective_density_of_conduction_states_at_300_K_per_cm3": 4.9e+20, "conduction_bottom_at": "zone-boundary point k = (0, 0, 0.5)", "distance_to_the_next_conduction_band_eV": 0.0, "hole_mass_mₑ": 6.5, "hole_masses_by_direction_mₑ": {"at 2° from c": 5.0, "along b": 5.6, "at 2° from the normal to the bc plane": 12}, "hole_density_of_states_mass_mₑ": 7.8, "effective_density_of_valence_states_at_300_K_per_cm3": 5.5e+20, "valence_top_at": "zone-boundary point k = (0.5, 0, 0)", "distance_to_the_next_valence_band_eV": 0.0}, "structure": {"cell": {"a": 8.086, "b": 7.209, "c": 8.951, "beta": 117.8}, "sites": [["Tl", "4e", 0.0781, 0.1306, 0.3475], ["Th", "4e", 0.415, 0.6556, 0.6379], ["F", "4e", 0.1048, 0.683, 0.5025], ["F", "4e", 0.328, 0.1393, 0.2136], ["F", "4e", 0.3349, 0.0786, 0.9271], ["F", "4e", 0.342, 0.5211, 0.1413], ["F", "4e", 0.364, 0.7037, 0.8751]], "relaxed_in": "r²SCAN", "starting_structure": "a calculated one from the Materials Project"}, "ground_state": {"method": "r²SCAN", "program": "dft", "energy_above_hull_meV_per_atom": 0, "magnetic_order": "none"}, "notes_on_the_results": {"notes": ["Two bands meet at the conduction bottom.", "HSE06 puts the valence top near k = (0.4, 0, 0.2), so the holes' masses may differ from these."], "on_the_method": {"known_error": "We have no test on bands as narrow as its holes', whose masses depend strongly on the functional, and whose real carriers often hop as small polarons."}}, "run_times": {"this_property": ["r²SCAN single point with band energies, 6 runs (28 atoms, 24 k-points): from 15 s (bands at 40 k-points) to 50 s (bands at 252 k-points) on 16 vCPUs (AMD EPYC), summing to 4.2 min.", "r²SCAN single point with band energies (28 atoms, 24 k-points, bands at 2 k-points): 14 s on 4 vCPUs (AMD EPYC).", "BoltzTraP2, band interpolation and Boltzmann transport (28 atoms, 6 bands, 737 irreducible k-points): 15 s on 4 vCPUs (Intel Xeon).", "Together these used 69 vCPU-minutes."]}}